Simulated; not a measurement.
{"formula": "Ba4Ta2O9", "space_group": "C2/c", "property": "electric field gradients and quadrupole couplings", "method": {"name": "r²SCAN", "program": "dft", "known_error": "In our tests on 74 crystals, 83 quadrupole couplings of various elements lay typically 10% from the measured ones, and within 25% four times in five, though small ones can be far off."}, "notes": ["The gradients are for atoms at rest. Vzz is the tensor's principal value of largest size. A coupling is the size of eQVzz/h, for the isotope's tabulated quadrupole moment Q (Stone, IAEA, INDC(NDS)-0833, 2021). A site's number counts its element's sites in the structure's order.", "Spin–orbit coupling is left out, which can move the gradients at and beside Ta. In our tests it moved some heavy elements' by next to nothing, and Bi's in Bi₂Se₃ by over half.", "The remaining notes are on the crystal's structure and ground state.", "In a wide-gap oxide of Ti, V, Nb, Ta, Mo or W, the gap in r²SCAN is typically 0 to 15% below the measured edge of absorption, by our tests."], "caution": "Some of these results are doubtful; see the notes after them.", "structure": {"cell": {"a": 10.234, "b": 6.029, "c": 16.181, "beta": 90.51}, "sites": [["Ba", "4a", 0, 0, 0], ["Ba", "4e", 0, 0.0138, 0.25], ["Ba", "8f", 0.165, 0.4864, 0.614], ["Ta", "8f", 0.1683, 0.487, 0.831], ["O", "4e", 0, 0.4774, 0.25], ["O", "8f", 0.0697, 0.2537, 0.8805], ["O", "8f", 0.1136, 0.2889, 0.4041], ["O", "8f", 0.173, 0.0782, 0.1131], ["O", "8f", 0.241, 0.2208, 0.7435]], "relaxed_in": "r²SCAN", "starting_structure": "a calculated one from the Materials Project"}, "values": {"sites": {"Ba1": {"Vzz_1e21_V_per_m2": -26.0, "asymmetry": 0.22, "isotope": "137Ba", "quadrupole_coupling_size_MHz": 148, "highest_NQR_line_MHz": 74.8}, "Ba2": {"Vzz_1e21_V_per_m2": 4.87, "asymmetry": 0.13, "isotope": "137Ba", "quadrupole_coupling_size_MHz": 27.8, "highest_NQR_line_MHz": 13.9}, "Ba3": {"Vzz_1e21_V_per_m2": 11.5, "asymmetry": 0.62, "isotope": "137Ba", "quadrupole_coupling_size_MHz": 65.4, "highest_NQR_line_MHz": 34.7}, "Ta": {"Vzz_1e21_V_per_m2": 18.3, "asymmetry": 0.88, "isotope": "181Ta", "quadrupole_coupling_size_MHz": 1405, "highest_NQR_line_MHz": 276}, "O1": {"Vzz_1e21_V_per_m2": 3.24, "asymmetry": 0.43, "Vzz_axis": "at 21° to its shortest bond (to Ta)", "isotope": "17O", "quadrupole_coupling_size_MHz": 2.0, "highest_NQR_line_MHz": 0.581}, "O2": {"Vzz_1e21_V_per_m2": -1.46, "asymmetry": 0.88, "Vzz_axis": "towards a neighbouring Ta", "isotope": "17O", "quadrupole_coupling_size_MHz": 0.901, "highest_NQR_line_MHz": 0.243}, "O3": {"Vzz_1e21_V_per_m2": -1.55, "asymmetry": 0.3, "Vzz_axis": "at 14° to its shortest bond (to Ta)", "isotope": "17O", "quadrupole_coupling_size_MHz": 0.959, "highest_NQR_line_MHz": 0.283}, "O4": {"Vzz_1e21_V_per_m2": 1.07, "asymmetry": 0.93, "Vzz_axis": "at 79° to its shortest bond (to Ta)", "isotope": "17O", "quadrupole_coupling_size_MHz": 0.662, "highest_NQR_line_MHz": 0.177}, "O5": {"Vzz_1e21_V_per_m2": 3.09, "asymmetry": 0.31, "Vzz_axis": "at 26° to its shortest bond (to Ta)", "isotope": "17O", "quadrupole_coupling_size_MHz": 1.91, "highest_NQR_line_MHz": 0.563}}}, "ground_state": {"method": "r²SCAN", "program": "dft", "energy_above_hull_meV_per_atom": 20, "magnetic_order": "none"}, "notes_on_the_results": {"notes": ["By Löwdin's projections, O1's p orbital along the axis of Vzz holds 1.63 electrons, and the two across it 1.69 each on average; O3's p orbital along the axis of Vzz holds 1.64 electrons, and the two across it 1.65 each on average; O5's p orbital along the axis of Vzz holds 1.63 electrons, and the two across it 1.69 each on average. These counts move charge from anions to cations, so they compare only between sites with like neighbours, and to about 0.03 electron. In our tests an imbalance of under 0.2 electron followed the gradient poorly.", "Where the asymmetry is near 1, Vzz's sign and axis say little.", "The remaining notes are on the crystal's structure and ground state.", "The crystal's relaxation began in space group P2_1/c with 60 atoms in the primitive cell, and ended within 0.03 Å of the higher symmetry of space group C2/c.", "The crystal lies 20 meV per atom above another structure of this formula, one from the Materials Project in space group P6_3/m."]}, "run_times": {"this_property": ["r²SCAN single point with electric field gradients (30 atoms, 98 k-points): 17 s on 16 vCPUs (Intel Xeon).", "r²SCAN single point (30 atoms, 98 k-points): 34 s on 16 vCPUs (Intel Xeon).", "Together these used 14 vCPU-minutes."]}}